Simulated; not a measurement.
{"formula": "SrSiO3", "space_group": "P-1", "property": "point defect", "of": {"defect": "Li on Sr's site", "site": ["Sr", "2i", 0.4127, 0.7704, 0.349]}, "method": {"name": "HSE06 supercell at one k-point, with the atoms held where r²SCAN left them after a search in PBEsol, and corrected for its size", "program": "VASP 6.6.1, with our DFT code for the band gap and the permittivities, and pydefect 0.10.1 for the correction", "known_error": "Only two deep acceptors' levels were checked, which were 0.06 and 0.13 eV deeper than measured; it binds localised holes less deeply than our study in r²SCAN, by up to 2 eV in the widest gaps."}, "notes": ["Only the nearest neighbours are listed, so longer bonds may be left out.", "The remaining notes are on the crystal's structure and ground state.", "A real form can lie above another if it is made at high pressure or temperature. DFT can also misrank two forms, as r²SCAN puts rutile above anatase, and hcp Co above bcc.", "The gap in r²SCAN is typically 20 to 30% too narrow, by our tests."], "caution": "Some of these results are doubtful; see the notes after them.", "structure": {"cell": {"a": 6.944, "b": 6.957, "c": 9.705, "alpha": 69.54, "beta": 83.24, "gamma": 75.49}, "sites": [["Sr", "2i", 0.0789, 0.4124, 0.3373], ["Sr", "2i", 0.2402, 0.251, 0.9976], ["Sr", "2i", 0.4127, 0.7704, 0.349], ["Si", "2i", 0.0445, 0.0179, 0.7044], ["Si", "2i", 0.2691, 0.7698, 0.9786], ["Si", "2i", 0.3849, 0.6636, 0.7071], ["O", "2i", 0.0318, 0.7413, 0.3943], ["O", "2i", 0.1335, 0.6034, 0.0554], ["O", "2i", 0.1363, 0.1009, 0.2611], ["O", "2i", 0.1373, 0.9937, 0.862], ["O", "2i", 0.2342, 0.8939, 0.622], ["O", "2i", 0.2731, 0.4756, 0.7377], ["O", "2i", 0.3822, 0.8371, 0.0824], ["O", "2i", 0.4254, 0.3718, 0.4004], ["O", "2i", 0.4403, 0.6866, 0.8612]], "relaxed_in": "r²SCAN", "starting_structure": "a calculated one from the Materials Project"}, "values": {"host_band_gap_eV": 6.19, "stable_charges": [0, -1], "further_charges_may_be_stable": true, "transition_levels": [{"charges": "0/-1", "above_valence_band_eV": 0.68, "below_conduction_band_eV": 5.51}]}, "ground_state": {"method": "r²SCAN", "program": "our DFT code", "energy_above_hull_meV_per_atom": 16, "magnetic_order": "none"}, "notes_on_the_results": {"notes": ["Charges from +1 to −1 were calculated, in a supercell of 90 atoms whose images lie 11.0 Å apart. There, at one mean-value k-point, away from Γ, VASP relaxed ten defect structures with PBEsol, and then, with r²SCAN, the best at each charge that the defect held. A relaxation stops, often at its first step in the second functional, once it is predicted to gain under 4 meV more in the first or 8 meV in the second, and that gain is counted. One that runs out of steps may have up to 50 meV left. The size correction (after Kumagai and Oba) uses a static permittivity of 7.7 to 8.3 by axis. Of three sites it is on the one that is lowest at a charge of −1, by 0.40 and 0.41 eV in PBEsol. Its other charges were started only there, and on another site its levels may differ.", "VASP then ran HSE06 on two of the defect's structures and on the perfect cell, with the atoms held. Those are the states that were stable in r²SCAN or might become so, and the hybrid hasn't tested any other charge. The valence-band top is the perfect cell's highest level, moved by r²SCAN's step from its k-point to the true top, and the gap of 6.2 eV is HSE06's by our DFT code.", "As the Fermi level rises through the gap, the defect's charge goes from 0 to −1. (0/−1) lies 0.68 eV above the valence-band top and 5.51 eV below the conduction-band bottom. No positive state was found to be stable in the gap (but no starting structure put a second hole into the first one's distortion).", "Counting from the valence-band top, the study from r²SCAN's energies, in the same gap, has (0/−1) at 1.61 eV. That study's energy at a charge of 0 isn't plain r²SCAN's, whose self-interaction tends to spread a carrier. The trapped hole's energy is taken from its orbital, as calculated in the same structure without that carrier.", "At a charge of −1, it has 4 O at 1.97 to 2.63 Å, where Sr had 6 O at 2.49 to 2.68 Å (of which 2 O are now 2.92 to 3.32 Å away), and lies 0.9 Å off the site. At a charge of 0, with one unpaired electron and 92% of the atoms' spin on two O, it has 4 O at 1.95 to 2.42 Å, where Sr had 6 O at 2.49 to 2.68 Å (of which 2 O are now 3.06 to 3.44 Å away), and lies 0.9 Å off the site.", "With self-interaction taken out, the study in r²SCAN traps a hole 1.61 eV from the valence-band top, at a charge of 0. Methods can differ by half an eV or more on such a carrier, even on one structure.", "HSE06 often makes so wide a gap too narrow, by a few tenths of an eV or, in the widest, by over 2 eV, so levels may lie further from one edge or both than is given, and one just inside the true gap may be missed.", "The remaining notes are on the crystal's structure and ground state.", "The crystal lies 16 meV per atom above another structure of this formula, a measured one (COD 2006166) in space group C2/c."]}, "run_times": {"this_property": ["Our DFT code, r²SCAN single point (30 atoms, 24 k-points): 8 s on 16 vCPUs (AMD EPYC).", "Our DFT code, HSE06 single point with band energies (30 atoms, 18 k-points, bands at 3 k-points): 2.3 min on 16 vCPUs (AMD EPYC).", "Our DFT code, r²SCAN single point with band energies (30 atoms, 60 k-points, bands at 4 k-points): 12 s on 16 vCPUs (AMD EPYC).", "Our DFT code, r²SCAN DFPT Γ-point phonons, permittivity and Born charges with their ground state (30 atoms, 24 k-points, further k-points of its own for the field's response): 94 s on 16 vCPUs (AMD EPYC).", "pydefect, finite-size charge corrections, 21 runs: 2 to 3 s each on 4 vCPUs (AMD EPYC), summing to 47 s.", "Its runs, timed or not, include those on the perfect crystal, and the semilocal search for the defect's structures."]}}